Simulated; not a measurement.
{"material": "amorphous Ta₀.₉Ga₀.₁O₂.₄ on monolayer WSe₂", "family": "amorphous insulators on monolayer channels", "design": {"channel": "WSe2", "host": "Ta", "guest": "Ga", "share": 0.1, "nitrogen": 0}, "what": "one periodic stack of amorphous Ta₀.₉Ga₀.₁O₂.₄ and monolayer WSe₂, with two interfaces", "formula": "Ga3Ta31W12H8O86Se24", "method": "A stack is periodic, with one perfect trigonal prismatic sheet of 12 formula units between the two faces of a film of the insulator. The film was melted and quenched alone by the learned potential PET-MAD, with every mass set to 25 u, and four hydrogens on each face, which extra anions balance (two H₂O in an oxide). Restraints kept it within 21 Å, the anions apart, and each hydrogen on an anion near its face. That potential, with D3's dispersion, laid the sheet on the film and set the stack's height. Then r²SCAN+rVV10 relaxed its atoms for up to about eight steps at Γ, and r²SCAN at one other k-point lined up the sheet and the film's middle by the potentials at their atoms. The insulator's edges are medians over 6 cells of the glass alone, which PET-MAD quenched and r²SCAN relaxed. They are from PBE0 with 1/ε∞ of exact exchange, in one snapshot of PET-MAD's zero-point and 300 K vibrations. The sheet is cut from the 2H crystal, as r²SCAN+rVV10 relaxes that. Its edges are the free sheet's in HSE06, each moved as spin–orbit coupling moves r²SCAN's. The code is our DFT code, but for the crystal, the spin–orbit shifts and the glass's ε∞, which are VASP's.", "check_against_measurements": {"summary": "This method failed its check, against 20 barriers for holes by photoemission on MoS₂ and WS₂ of one or more layers. A change of insulator was 1.31 eV off (root mean square), where 0.5 was allowed and predicting no change gives 1.28. The values were 1.0 eV off, and the worst, one each of TiO₂ and ZnO, 2.5 eV. Three changes of channel on silica were 0.95 eV off, against 0.57. Six conduction edges by internal photoemission were from 0.4 eV too low to 1.4 eV too high. These figures are from before hydrogen was tethered to the anions in the melt. The channel's gap, which the barrier for electrons subtracts, is unchecked, as are the density, the permittivity and the bonds.", "properties": {}}, "caveats": ["The barriers rest on the dipoles of the film's faces, which the potential and the assumed amount of hydrogen set, and the standard errors leave that out. The potential feels no long-range field, and nothing keeps a film unpolarised. So a stack's barriers are for the film's middle, between faces whose own can differ by 2 eV. An insulator that is grown on a sheet may meet it quite differently, and its screening of the sheet's gap isn't included.", "A stack has a gap if r²SCAN gives it over 0.3 eV at its one k-point. The others are averaged in, and the mean is unsound if they are the majority.", "By our own rule, a cell is partly crystallised if its cations' strongest Bragg peak is over half a perfect crystal's. Glassy ones have 0.15 to 0.4 of it, and some lie between.", "The hybrid's gaps of these glasses can miss those of real films by about 2 eV either way. Silica's is 9.9 eV against a measured 8.9 (Afanas'ev and Stesmans, 2000).", "The quick quench leaves defects in some films, such as molecules of water, or silicon with under four anions."], "this_stack": {"electron_barrier_ev": 0.437, "hole_barrier_ev": 3.457, "r2scan_gap_at_one_k_point_ev": 1.997}, "mean_of_all_stacks": {"electron_barrier_ev": 0.244, "hole_barrier_ev": 3.649, "percent_with_a_gap": 100.0}, "partly_crystallised": false, "strongest_bragg_peak_of_the_cations": 0.251, "closest_pair_across_without_hydrogen": {"atoms": "Se–O", "angstrom": 3.04}, "hydrogens_on_no_anion": 0, "oxygens_with_two_or_more_hydrogens": 0, "quench_ps": 14.1, "structure_from_learned_potential": {"lattice_angstrom": [[11.424, 0.0, 0.0], [-5.712, 9.894, 0.0], [0.0, 0.0, 26.056]], "sites_fractional": [["W", 0.1451, 0.653, 0.0583], ["Se", 0.8115, 0.319, 0.9948], ["Se", 0.8123, 0.3202, 0.1225], ["W", 0.3125, 0.9865, 0.0589], ["Se", 0.9781, 0.6534, 0.9947], ["Se", 0.9788, 0.6525, 0.1221], ["W", 0.1455, 0.1538, 0.0588], ["Se", 0.8097, 0.8187, 0.9966], ["Se", 0.8114, 0.8202, 0.1221], ["W", 0.3112, 0.4857, 0.0582], ["Se", 0.978, 0.1522, 0.9949], ["Se", 0.9787, 0.1536, 0.1227], ["W", 0.4777, 0.8198, 0.059], ["Se", 0.1446, 0.4861, 0.9943], ["Se", 0.1452, 0.4866, 0.1223], ["W", 0.4774, 0.3184, 0.0581], ["Se", 0.1458, 0.9866, 0.9958], ["Se", 0.1452, 0.9865, 0.1228], ["W", 0.6433, 0.6514, 0.059], ["Se", 0.3114, 0.3192, 0.9942], ["Se", 0.3123, 0.3202, 0.1224], ["W", 0.8111, 0.9876, 0.0591], ["Se", 0.4787, 0.6534, 0.9948], ["Se", 0.4773, 0.6518, 0.1222], ["W", 0.6446, 0.1529, 0.0591], ["Se", 0.3123, 0.8202, 0.9947], ["Se", 0.3108, 0.8191, 0.1227], ["W", 0.812, 0.486, 0.0585], ["Se", 0.4788, 0.1523, 0.9946], ["Se", 0.4781, 0.1534, 0.1228], ["W", 0.9787, 0.8192, 0.0591], ["Se", 0.6451, 0.4862, 0.9947], ["Se", 0.6439, 0.4841, 0.1217], ["W", 0.9785, 0.3196, 0.0585], ["Se", 0.6446, 0.9864, 0.9954], ["Se", 0.6443, 0.9863, 0.1231], ["O", 0.9669, 0.2712, 0.3619], ["Ta", 0.918, 0.3268, 0.7778], ["Ta", 0.5958, 0.9391, 0.4529], ["O", 0.9123, 0.2676, 0.7023], ["O", 0.5414, 0.0467, 0.4965], ["O", 0.0024, 0.6496, 0.2775], ["O", 0.0628, 0.5076, 0.7524], ["O", 0.6431, 0.5099, 0.6083], ["O", 0.11, 0.9287, 0.6391], ["O", 0.7463, 0.778, 0.8126], ["Ta", 0.0849, 0.4339, 0.3927], ["O", 0.9964, 0.4994, 0.65], ["Ta", 0.1727, 0.1512, 0.4713], ["O", 0.9846, 0.8573, 0.2993], ["O", 0.1108, 0.7949, 0.3785], ["Ta", 0.757, 0.4545, 0.8105], ["Ta", 0.0214, 0.9733, 0.5888], ["O", 0.5854, 0.9005, 0.3283], ["O", 0.9546, 0.0142, 0.8088], ["Ta", 0.9341, 0.8167, 0.8291], ["Ta", 0.2821, 0.983, 0.7973], ["Ta", 0.7326, 0.6986, 0.6028], ["O", 0.7352, 0.3138, 0.5058], ["O", 0.5568, 0.8943, 0.8182], ["Ta", 0.5304, 0.2018, 0.4921], ["O", 0.6681, 0.933, 0.5202], ["O", 0.9398, 0.8067, 0.7521], ["Ta", 0.4653, 0.9807, 0.3255], ["O", 0.3455, 0.6488, 0.7301], ["Ta", 0.6588, 0.3426, 0.3614], ["Ta", 0.3515, 0.9215, 0.6385], ["Ta", 0.1182, 0.1732, 0.7764], ["O", 0.3185, 0.8165, 0.3018], ["O", 0.2179, 0.2986, 0.5183], ["O", 0.3438, 0.0252, 0.3605], ["O", 0.1233, 0.9822, 0.4238], ["O", 0.531, 0.5204, 0.442], ["O", 0.0225, 0.151, 0.4481], ["O", 0.2174, 0.5427, 0.5511], ["Ta", 0.1668, 0.6685, 0.532], ["O", 0.7413, 0.0694, 0.42], ["O", 0.1075, 0.0151, 0.5253], ["O", 0.9966, 0.3173, 0.5899], ["Ta", 0.8601, 0.4694, 0.474], ["O", 0.7402, 0.4574, 0.3027], ["Ta", 0.1533, 0.5735, 0.691], ["O", 0.4573, 0.0906, 0.8311], ["Ta", 0.1821, 0.3514, 0.5834], ["Ta", 0.6926, 0.6859, 0.4639], ["O", 0.4553, 0.708, 0.2417], ["O", 0.2458, 0.4385, 0.4029], ["O", 0.4703, 0.3363, 0.6847], ["O", 0.9782, 0.5814, 0.5303], ["O", 0.1238, 0.8719, 0.8337], ["O", 0.7467, 0.1121, 0.6201], ["O", 0.3047, 0.2551, 0.4204], ["O", 0.4952, 0.2789, 0.5489], ["Ga", 0.0697, 0.9273, 0.7067], ["Ga", 0.905, 0.1105, 0.394], ["O", 0.268, 0.3385, 0.7406], ["O", 0.7019, 0.3159, 0.6333], ["Ta", 0.6647, 0.9381, 0.5914], ["Ta", 0.8407, 0.646, 0.2877], ["O", 0.9449, 0.886, 0.8978], ["Ta", 0.2682, 0.9276, 0.4235], ["O", 0.4441, 0.9163, 0.4094], ["O", 0.6635, 0.6923, 0.5309], ["O", 0.0609, 0.0831, 0.7147], ["O", 0.5065, 0.3742, 0.3473], ["Ta", 0.745, 0.9602, 0.8133], ["Ta", 0.3766, 0.4384, 0.6873], ["Ta", 0.8675, 0.3014, 0.6391], ["O", 0.2215, 0.4654, 0.6569], ["O", 0.8612, 0.8329, 0.4424], ["O", 0.9174, 0.9851, 0.3567], ["O", 0.0359, 0.4789, 0.4558], ["O", 0.8422, 0.9447, 0.5976], ["O", 0.133, 0.5625, 0.3443], ["O", 0.5365, 0.5929, 0.7077], ["O", 0.6535, 0.8482, 0.7406], ["O", 0.8872, 0.4039, 0.8373], ["O", 0.7997, 0.7435, 0.6725], ["O", 0.2422, 0.1345, 0.8086], ["O", 0.1026, 0.1661, 0.604], ["O", 0.9063, 0.7722, 0.5749], ["O", 0.2311, 0.8063, 0.5794], ["O", 0.7917, 0.1326, 0.7905], ["O", 0.5685, 0.2896, 0.4294], ["O", 0.0569, 0.2892, 0.8012], ["O", 0.617, 0.1741, 0.3399], ["O", 0.8235, 0.4169, 0.4009], ["Ga", 0.1431, 0.7164, 0.3211], ["O", 0.4684, 0.9368, 0.6977], ["O", 0.8293, 0.6767, 0.3632], ["O", 0.5977, 0.7781, 0.4363], ["O", 0.6053, 0.3478, 0.8497], ["O", 0.8668, 0.6332, 0.8429], ["Ta", 0.5395, 0.3118, 0.6223], ["O", 0.2166, 0.7551, 0.6764], ["O", 0.7797, 0.5752, 0.4684], ["O", 0.2298, 0.7777, 0.471], ["Ta", 0.4608, 0.8244, 0.7508], ["O", 0.2451, 0.9797, 0.7278], ["O", 0.6997, 0.5513, 0.7645], ["O", 0.4829, 0.9092, 0.6005], ["O", 0.7707, 0.3621, 0.7534], ["Ta", 0.4112, 0.4281, 0.3912], ["O", 0.4924, 0.0423, 0.2558], ["O", 0.3367, 0.0769, 0.4723], ["O", 0.768, 0.9775, 0.8852], ["O", 0.6051, 0.7622, 0.6188], ["O", 0.4495, 0.5835, 0.3445], ["O", 0.3274, 0.8444, 0.788], ["O", 0.4151, 0.1069, 0.6287], ["O", 0.7009, 0.7249, 0.2869], ["O", 0.3545, 0.3871, 0.6136], ["Ta", 0.5507, 0.7317, 0.3035], ["Ta", 0.7136, 0.7087, 0.7366], ["Ta", 0.9637, 0.8583, 0.3805], ["O", 0.8003, 0.6443, 0.2164], ["H", 0.7307, 0.6641, 0.2069], ["H", 0.5652, 0.1308, 0.2471], ["H", 0.3844, 0.7312, 0.2427], ["H", 0.9569, 0.9201, 0.2878], ["H", 0.5413, 0.2492, 0.8451], ["H", 0.0295, 0.9345, 0.9161], ["H", 0.8408, 0.9653, 0.8989], ["H", 0.5106, 0.046, 0.8342]]}, "structure_after_r2scan": {"lattice_angstrom": [[11.424, 0.0, 0.0], [-5.712, 9.894, 0.0], [0.0, 0.0, 26.056]], "sites_fractional": [["W", 0.1187, 0.629, 0.0579], ["Se", 0.7855, 0.2955, 0.9937], ["Se", 0.7861, 0.2961, 0.1221], ["W", 0.2876, 0.9624, 0.0588], ["Se", 0.9523, 0.6296, 0.9936], ["Se", 0.9528, 0.6284, 0.1223], ["W", 0.1188, 0.1298, 0.0586], ["Se", 0.7839, 0.7944, 0.9948], ["Se", 0.7847, 0.7964, 0.1218], ["W", 0.2852, 0.4619, 0.0576], ["Se", 0.9524, 0.1287, 0.9939], ["Se", 0.9517, 0.1293, 0.1223], ["W", 0.4524, 0.7953, 0.0582], ["Se", 0.1184, 0.4623, 0.9936], ["Se", 0.1189, 0.4622, 0.1219], ["W", 0.4517, 0.2947, 0.0578], ["Se", 0.121, 0.9629, 0.996], ["Se", 0.1191, 0.9621, 0.1225], ["W", 0.6176, 0.6278, 0.0581], ["Se", 0.285, 0.2948, 0.9937], ["Se", 0.2859, 0.2962, 0.1222], ["W", 0.785, 0.963, 0.058], ["Se", 0.4522, 0.6289, 0.9936], ["Se", 0.4511, 0.6274, 0.1218], ["W", 0.6189, 0.1291, 0.0582], ["Se", 0.2862, 0.796, 0.9941], ["Se", 0.2857, 0.7944, 0.1226], ["W", 0.7863, 0.4627, 0.0579], ["Se", 0.4524, 0.1283, 0.9939], ["Se", 0.4531, 0.1297, 0.1226], ["W", 0.9516, 0.7944, 0.0585], ["Se", 0.6187, 0.4618, 0.9938], ["Se", 0.6182, 0.4607, 0.1217], ["W", 0.9522, 0.2954, 0.0579], ["Se", 0.6184, 0.9624, 0.9939], ["Se", 0.6186, 0.9624, 0.1224], ["O", 0.9775, 0.2877, 0.3671], ["Ta", 0.9345, 0.3262, 0.7801], ["Ta", 0.6012, 0.9526, 0.4553], ["O", 0.9315, 0.2733, 0.7035], ["O", 0.5418, 0.0567, 0.4998], ["O", 0.0116, 0.6716, 0.2762], ["O", 0.0764, 0.5125, 0.756], ["O", 0.6575, 0.5204, 0.6081], ["O", 0.1254, 0.9356, 0.6356], ["O", 0.7611, 0.7765, 0.8097], ["Ta", 0.0896, 0.4539, 0.3966], ["O", 0.9895, 0.5037, 0.6539], ["Ta", 0.1828, 0.1667, 0.4715], ["O", 0.9873, 0.8718, 0.3012], ["O", 0.1171, 0.811, 0.3785], ["Ta", 0.769, 0.4514, 0.8097], ["Ta", 0.0297, 0.9841, 0.5887], ["O", 0.5921, 0.911, 0.3316], ["O", 0.966, 0.0125, 0.8063], ["Ta", 0.9488, 0.8146, 0.8287], ["Ta", 0.2938, 0.9734, 0.7917], ["Ta", 0.744, 0.7088, 0.6028], ["O", 0.7397, 0.3241, 0.5107], ["O", 0.5654, 0.901, 0.8117], ["Ta", 0.5358, 0.2141, 0.4951], ["O", 0.671, 0.9436, 0.5225], ["O", 0.9571, 0.804, 0.7514], ["Ta", 0.4749, 0.994, 0.3282], ["O", 0.3613, 0.6363, 0.7212], ["Ta", 0.6709, 0.3574, 0.3648], ["Ta", 0.3505, 0.9266, 0.6394], ["Ta", 0.128, 0.168, 0.7726], ["O", 0.3276, 0.8285, 0.3057], ["O", 0.2296, 0.3115, 0.5189], ["O", 0.3516, 0.0393, 0.3617], ["O", 0.128, 0.9959, 0.4246], ["O", 0.5327, 0.5339, 0.4423], ["O", 0.028, 0.1627, 0.4517], ["O", 0.2186, 0.5495, 0.5512], ["Ta", 0.1675, 0.6741, 0.5307], ["O", 0.748, 0.0854, 0.4239], ["O", 0.1137, 0.0284, 0.5255], ["O", 0.9966, 0.3243, 0.5906], ["Ta", 0.8634, 0.4813, 0.4788], ["O", 0.7579, 0.4698, 0.3068], ["Ta", 0.1487, 0.5722, 0.6916], ["O", 0.4685, 0.0795, 0.8234], ["Ta", 0.1867, 0.3628, 0.5839], ["Ta", 0.6965, 0.6976, 0.4649], ["O", 0.4794, 0.7297, 0.2383], ["O", 0.2536, 0.4643, 0.4065], ["O", 0.4719, 0.3498, 0.682], ["O", 0.9793, 0.5929, 0.5353], ["O", 0.1392, 0.8722, 0.8314], ["O", 0.7502, 0.1131, 0.6255], ["O", 0.3044, 0.2703, 0.417], ["O", 0.4967, 0.2894, 0.5517], ["Ga", 0.078, 0.9207, 0.7035], ["Ga", 0.9117, 0.1251, 0.3976], ["O", 0.2718, 0.3407, 0.7367], ["O", 0.7076, 0.3201, 0.6374], ["Ta", 0.6662, 0.9428, 0.594], ["Ta", 0.8457, 0.6574, 0.2888], ["O", 0.949, 0.8786, 0.8965], ["Ta", 0.2728, 0.9426, 0.4241], ["O", 0.4507, 0.9327, 0.4116], ["O", 0.6676, 0.7035, 0.532], ["O", 0.069, 0.077, 0.7112], ["O", 0.5232, 0.3945, 0.3512], ["Ta", 0.7541, 0.9563, 0.8102], ["Ta", 0.379, 0.4608, 0.6879], ["Ta", 0.8718, 0.3031, 0.6423], ["O", 0.2078, 0.4608, 0.657], ["O", 0.8666, 0.8425, 0.4445], ["O", 0.9198, 0.9982, 0.36], ["O", 0.0491, 0.5067, 0.461], ["O", 0.8498, 0.9534, 0.5971], ["O", 0.128, 0.5744, 0.3458], ["O", 0.5573, 0.5961, 0.7079], ["O", 0.6666, 0.848, 0.7389], ["O", 0.8966, 0.3995, 0.8386], ["O", 0.8225, 0.7577, 0.6712], ["O", 0.2545, 0.1279, 0.8], ["O", 0.113, 0.1782, 0.6041], ["O", 0.9158, 0.7833, 0.5731], ["O", 0.237, 0.8116, 0.5788], ["O", 0.8075, 0.133, 0.7907], ["O", 0.5786, 0.3033, 0.4328], ["O", 0.0732, 0.288, 0.8008], ["O", 0.6254, 0.1876, 0.3435], ["O", 0.8359, 0.4272, 0.4056], ["Ga", 0.1494, 0.7317, 0.3209], ["O", 0.4772, 0.9362, 0.6971], ["O", 0.8364, 0.6879, 0.3647], ["O", 0.6038, 0.7927, 0.4378], ["O", 0.6102, 0.3426, 0.8451], ["O", 0.8811, 0.6316, 0.8414], ["Ta", 0.5482, 0.3212, 0.6245], ["O", 0.2228, 0.7544, 0.676], ["O", 0.7794, 0.5826, 0.4706], ["O", 0.2339, 0.7926, 0.4713], ["Ta", 0.4707, 0.818, 0.7463], ["O", 0.2587, 0.9726, 0.7211], ["O", 0.7229, 0.5523, 0.7612], ["O", 0.4852, 0.9135, 0.602], ["O", 0.7868, 0.361, 0.7532], ["Ta", 0.416, 0.4457, 0.3903], ["O", 0.5023, 0.0551, 0.2589], ["O", 0.3412, 0.0956, 0.4724], ["O", 0.7657, 0.9616, 0.8821], ["O", 0.6143, 0.7693, 0.6217], ["O", 0.45, 0.5926, 0.3412], ["O", 0.3281, 0.8261, 0.782], ["O", 0.4252, 0.1136, 0.6298], ["O", 0.7104, 0.7395, 0.2901], ["O", 0.3625, 0.4168, 0.6136], ["Ta", 0.5588, 0.7462, 0.3029], ["Ta", 0.7312, 0.7082, 0.7352], ["Ta", 0.9681, 0.8714, 0.3817], ["O", 0.7875, 0.6353, 0.2195], ["H", 0.7161, 0.6488, 0.2067], ["H", 0.573, 0.1433, 0.2485], ["H", 0.4088, 0.7519, 0.2334], ["H", 0.9583, 0.9326, 0.2885], ["H", 0.5499, 0.2444, 0.8396], ["H", 0.0252, 0.9342, 0.9187], ["H", 0.8282, 0.9386, 0.8989], ["H", 0.5206, 0.0329, 0.8272]]}, "definitions": "The barrier for holes is the channel's valence edge less the insulator's, and that for electrons is the insulator's conduction edge less the channel's. By our own rule, the glass's valence edge passes over one filled level for every 20 anions, which in oxides usually puts it 0.2 to 0.7 eV under the highest, and with nitrogen can put it further. Its conduction edge passes over up to as many empty levels that are spread over fewer than ten atoms.", "run_times": ["r²SCAN and HSE06 on the channel in our DFT code, 2 runs (3 to 12 atoms): 24 to 45 s each on 16 vCPUs (AMD EPYC, Intel Xeon).", "melt, quench and vibrations of the glass with PET-MAD, 6 runs (102 atoms): 1,835 to 2,426 s each on 4 vCPUs (AMD EPYC).", "r²SCAN relaxation of the glass in our DFT code, 6 runs (102 atoms): 229 to 603 s each on 16 vCPUs (AMD EPYC).", "levels of the glass in our DFT code, once with HSE06 and twice with dielectric-dependent PBE0, 6 runs (102 atoms): 253 to 460 s each on 16 vCPUs (AMD EPYC, Intel Xeon).", "melt and quench of the film with PET-MAD, 16 runs (128 atoms): 971 to 2,256 s each on 4 vCPUs (AMD EPYC, Intel Xeon).", "relaxation of the sheet on the film with PET-MAD and D3, 16 runs (164 atoms): 318 to 765 s each on 4 vCPUs (AMD EPYC, Intel Xeon).", "r²SCAN+rVV10 relaxation of the stack in our DFT code, 16 runs (164 atoms): 89 to 148 s each on 16 vCPUs (AMD EPYC)."]}